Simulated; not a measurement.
{"series": "Gases splitting across Si–N in amorphous Si₄O₅N₂", "what_changes": "the gas", "about": "These values are gathered from the members' own records, and the series may have further members that aren't given here. A pair of members is compared in the methods that have both. The methods disagree on it if two put it in opposite orders, each by more than any stated margin, and it's otherwise too close to tell if one is within that margin. Signs are counted likewise. A percentage is null where the mean size is within the margin. Agreement between methods doesn't show that they're right.", "quantities": [{"quantity": "the lowest top over the free gas, in eV", "methods_and_checks": ["Plane-wave PAW DFT in VASP 6.6.1, at Γ, in periodic amorphous cells with no surface, which a learned potential quenched or annealed and DFT relaxed. The learned potential PET-MAD searched the bonds, and r²SCAN+rVV10 repeated a few. The other methods are single points at its structures. A molecule H–Y splits across a bond M–X, to give M–Y and X–H. It reacts, with no second one to help it, and energies have no zero-point term. A top is a path's highest saddle, and its barrier counts from the lowest minimum found before it, inside the film. A lowest value is among the few bonds that DFT repeated, and a typical one is a mean over about three near the potential's median. Energies over the free gas include the strain of making room in a cell of fixed volume, which a surface would spare, and which can outweigh the bonds' own energies in a dense film or for a large molecule. At a metal, Y usually ends among several cations, of which M is only one and needn't be the nearest, so a film's different bonds can give much the same products. In a silicate X may have no second Si, so that the reaction there cuts no bridge between two Si. These reactions missed our thin check against measurements: the lowest energies of reaction were about 1.1 eV (530%) too low, the measured ones lay between our lowest and typical ones, and one of three orders was wrong. In small molecules all four functionals put such tops about 0.2 eV (15%) under CCSD(T)'s, so their agreement doesn't bound the error. A typical value is also unsure by about 0.2 eV (11 to 27%), from the choice of bonds. In films with a metal, a harder search moved values by up to 0.4 eV (about half their size), and a large molecule's typical ones by far more."], "members": [{"member": "H₂", "r²SCAN+rVV10": 1.23, "r²SCAN": 1.32, "rev-vdW-DF2": 1.37, "PBE0-D3(BJ)": 1.16}, {"member": "NH₃", "note": "Of the 5 bonds studied, the molecule falls apart with no barrier once it's put there at 1. The lowest start with no barrier lies about 0.3 eV under the free gas, in r²SCAN+rVV10."}, {"member": "H₂O", "note": "M and X stay bonded.", "r²SCAN+rVV10": -0.03, "r²SCAN": 0.17, "rev-vdW-DF2": 0.03, "PBE0-D3(BJ)": 0.04}, {"member": "HF", "note": "M and X stay bonded.", "r²SCAN+rVV10": -0.33, "r²SCAN": -0.18, "rev-vdW-DF2": -0.24, "PBE0-D3(BJ)": -0.18}, {"member": "HCl", "note": "M and X stay bonded.", "r²SCAN+rVV10": -0.41, "r²SCAN": -0.1, "rev-vdW-DF2": -0.34, "PBE0-D3(BJ)": -0.37}, {"member": "HBr", "note": "M and X stay bonded.", "r²SCAN+rVV10": -0.22, "r²SCAN": 0.14, "rev-vdW-DF2": -0.17, "PBE0-D3(BJ)": -0.27}], "agreement": {"margin": 0.1, "all methods": {"on_each_member's_sign": {"agree": 2, "disagree": 1, "too_close_to_tell": 2}, "on_each_pair's_order": {"agree": 6, "disagree": 0, "too_close_to_tell": 4}}, "r²SCAN against r²SCAN+rVV10": {"on_each_member's_sign": {"agree": 2, "disagree": 1, "too_close_to_tell": 2}, "on_each_pair's_order": {"agree": 8, "disagree": 0, "too_close_to_tell": 2}, "mean_difference": 0.222, "mean_absolute_difference_as_percent_of_the_mean_size": 50.0, "mean_absolute_difference_in_changes_between_members_as_percent_of_their_mean_size": 19.6}, "rev-vdW-DF2 against r²SCAN+rVV10": {"on_each_member's_sign": {"agree": 4, "disagree": 0, "too_close_to_tell": 1}, "on_each_pair's_order": {"agree": 8, "disagree": 0, "too_close_to_tell": 2}, "mean_difference": 0.082, "mean_absolute_difference_as_percent_of_the_mean_size": 18.5, "mean_absolute_difference_in_changes_between_members_as_percent_of_their_mean_size": 5.9}, "PBE0-D3(BJ) against r²SCAN+rVV10": {"on_each_member's_sign": {"agree": 4, "disagree": 0, "too_close_to_tell": 1}, "on_each_pair's_order": {"agree": 7, "disagree": 0, "too_close_to_tell": 3}, "mean_difference": 0.028, "mean_absolute_difference_as_percent_of_the_mean_size": 17.1, "mean_absolute_difference_in_changes_between_members_as_percent_of_their_mean_size": 15.6}}}, {"quantity": "the barrier at the bond with the lowest top, in eV", "methods_and_checks": ["Plane-wave PAW DFT in VASP 6.6.1, at Γ, in periodic amorphous cells with no surface, which a learned potential quenched or annealed and DFT relaxed. The learned potential PET-MAD searched the bonds, and r²SCAN+rVV10 repeated a few. The other methods are single points at its structures. A molecule H–Y splits across a bond M–X, to give M–Y and X–H. It reacts, with no second one to help it, and energies have no zero-point term. A top is a path's highest saddle, and its barrier counts from the lowest minimum found before it, inside the film. A lowest value is among the few bonds that DFT repeated, and a typical one is a mean over about three near the potential's median. Energies over the free gas include the strain of making room in a cell of fixed volume, which a surface would spare, and which can outweigh the bonds' own energies in a dense film or for a large molecule. At a metal, Y usually ends among several cations, of which M is only one and needn't be the nearest, so a film's different bonds can give much the same products. In a silicate X may have no second Si, so that the reaction there cuts no bridge between two Si. These reactions missed our thin check against measurements: the lowest energies of reaction were about 1.1 eV (530%) too low, the measured ones lay between our lowest and typical ones, and one of three orders was wrong. In small molecules all four functionals put such tops about 0.2 eV (15%) under CCSD(T)'s, so their agreement doesn't bound the error. A typical value is also unsure by about 0.2 eV (11 to 27%), from the choice of bonds. In films with a metal, a harder search moved values by up to 0.4 eV (about half their size), and a large molecule's typical ones by far more."], "members": [{"member": "H₂", "r²SCAN+rVV10": 0.92, "r²SCAN": 0.89, "rev-vdW-DF2": 0.98, "PBE0-D3(BJ)": 0.9}, {"member": "NH₃", "note": "Of the 5 bonds studied, the molecule falls apart with no barrier once it's put there at 1."}, {"member": "H₂O", "note": "M and X stay bonded.", "r²SCAN+rVV10": 0.6, "r²SCAN": 0.6, "rev-vdW-DF2": 0.62, "PBE0-D3(BJ)": 0.61}, {"member": "HF", "note": "M and X stay bonded.", "r²SCAN+rVV10": 0.25, "r²SCAN": 0.24, "rev-vdW-DF2": 0.24, "PBE0-D3(BJ)": 0.31}, {"member": "HCl", "note": "M and X stay bonded.", "r²SCAN+rVV10": 0.04, "r²SCAN": 0.05, "rev-vdW-DF2": 0.07, "PBE0-D3(BJ)": 0.06}, {"member": "HBr", "note": "M and X stay bonded.", "r²SCAN+rVV10": 0.22, "r²SCAN": 0.22, "rev-vdW-DF2": 0.22, "PBE0-D3(BJ)": 0.19}], "agreement": {"margin": 0.1, "all methods": {"on_each_member's_sign": {"agree": 4, "disagree": 0, "too_close_to_tell": 1}, "on_each_pair's_order": {"agree": 9, "disagree": 0, "too_close_to_tell": 1}}, "r²SCAN against r²SCAN+rVV10": {"on_each_member's_sign": {"agree": 4, "disagree": 0, "too_close_to_tell": 1}, "on_each_pair's_order": {"agree": 9, "disagree": 0, "too_close_to_tell": 1}, "mean_difference": -0.006, "mean_absolute_difference_as_percent_of_the_mean_size": 2.5, "mean_absolute_difference_in_changes_between_members_as_percent_of_their_mean_size": 4.2}, "rev-vdW-DF2 against r²SCAN+rVV10": {"on_each_member's_sign": {"agree": 4, "disagree": 0, "too_close_to_tell": 1}, "on_each_pair's_order": {"agree": 9, "disagree": 0, "too_close_to_tell": 1}, "mean_difference": 0.02, "mean_absolute_difference_as_percent_of_the_mean_size": 5.9, "mean_absolute_difference_in_changes_between_members_as_percent_of_their_mean_size": 7.9}, "PBE0-D3(BJ) against r²SCAN+rVV10": {"on_each_member's_sign": {"agree": 4, "disagree": 0, "too_close_to_tell": 1}, "on_each_pair's_order": {"agree": 9, "disagree": 0, "too_close_to_tell": 1}, "mean_difference": 0.008, "mean_absolute_difference_as_percent_of_the_mean_size": 6.9, "mean_absolute_difference_in_changes_between_members_as_percent_of_their_mean_size": 10.3}}}, {"quantity": "the lowest energy of reaction, in eV", "methods_and_checks": ["Plane-wave PAW DFT in VASP 6.6.1, at Γ, in periodic amorphous cells with no surface, which a learned potential quenched or annealed and DFT relaxed. The learned potential PET-MAD searched the bonds, and r²SCAN+rVV10 repeated a few. The other methods are single points at its structures. A molecule H–Y splits across a bond M–X, to give M–Y and X–H. It reacts, with no second one to help it, and energies have no zero-point term. A top is a path's highest saddle, and its barrier counts from the lowest minimum found before it, inside the film. A lowest value is among the few bonds that DFT repeated, and a typical one is a mean over about three near the potential's median. Energies over the free gas include the strain of making room in a cell of fixed volume, which a surface would spare, and which can outweigh the bonds' own energies in a dense film or for a large molecule. At a metal, Y usually ends among several cations, of which M is only one and needn't be the nearest, so a film's different bonds can give much the same products. In a silicate X may have no second Si, so that the reaction there cuts no bridge between two Si. These reactions missed our thin check against measurements: the lowest energies of reaction were about 1.1 eV (530%) too low, the measured ones lay between our lowest and typical ones, and one of three orders was wrong. In small molecules all four functionals put such tops about 0.2 eV (15%) under CCSD(T)'s, so their agreement doesn't bound the error. A typical value is also unsure by about 0.2 eV (11 to 27%), from the choice of bonds. In films with a metal, a harder search moved values by up to 0.4 eV (about half their size), and a large molecule's typical ones by far more."], "members": [{"member": "H₂", "r²SCAN+rVV10": -1.49, "r²SCAN": -1.45, "rev-vdW-DF2": -1.06, "PBE0-D3(BJ)": -1.71}, {"member": "NH₃", "r²SCAN+rVV10": -1.88, "r²SCAN": -1.66, "rev-vdW-DF2": -1.43, "PBE0-D3(BJ)": -2.0}, {"member": "H₂O", "r²SCAN+rVV10": -2.56, "r²SCAN": -2.39, "rev-vdW-DF2": -2.07, "PBE0-D3(BJ)": -2.58}, {"member": "HF", "r²SCAN+rVV10": -2.89, "r²SCAN": -2.79, "rev-vdW-DF2": -2.33, "PBE0-D3(BJ)": -2.84}, {"member": "HCl", "r²SCAN+rVV10": -1.66, "r²SCAN": -1.38, "rev-vdW-DF2": -1.21, "PBE0-D3(BJ)": -1.79}, {"member": "HBr", "r²SCAN+rVV10": -1.57, "r²SCAN": -1.24, "rev-vdW-DF2": -1.46, "PBE0-D3(BJ)": -1.6}], "agreement": {"margin": 0.1, "all methods": {"on_each_member's_sign": {"agree": 6, "disagree": 0}, "on_each_pair's_order": {"agree": 11, "disagree": 2, "too_close_to_tell": 2}}, "r²SCAN against r²SCAN+rVV10": {"on_each_member's_sign": {"agree": 6, "disagree": 0}, "on_each_pair's_order": {"agree": 12, "disagree": 0, "too_close_to_tell": 3}, "mean_difference": 0.19, "mean_absolute_difference_as_percent_of_the_mean_size": 9.5, "mean_absolute_difference_in_changes_between_members_as_percent_of_their_mean_size": 20.0}, "rev-vdW-DF2 against r²SCAN+rVV10": {"on_each_member's_sign": {"agree": 6, "disagree": 0}, "on_each_pair's_order": {"agree": 12, "disagree": 0, "too_close_to_tell": 3}, "mean_difference": 0.415, "mean_absolute_difference_as_percent_of_the_mean_size": 20.7, "mean_absolute_difference_in_changes_between_members_as_percent_of_their_mean_size": 23.8}, "PBE0-D3(BJ) against r²SCAN+rVV10": {"on_each_member's_sign": {"agree": 6, "disagree": 0}, "on_each_pair's_order": {"agree": 12, "disagree": 0, "too_close_to_tell": 3}, "mean_difference": -0.0783, "mean_absolute_difference_as_percent_of_the_mean_size": 4.7, "mean_absolute_difference_in_changes_between_members_as_percent_of_their_mean_size": 17.4}}}, {"quantity": "a typical top over the free gas, in eV", "methods_and_checks": ["Plane-wave PAW DFT in VASP 6.6.1, at Γ, in periodic amorphous cells with no surface, which a learned potential quenched or annealed and DFT relaxed. The learned potential PET-MAD searched the bonds, and r²SCAN+rVV10 repeated a few. The other methods are single points at its structures. A molecule H–Y splits across a bond M–X, to give M–Y and X–H. It reacts, with no second one to help it, and energies have no zero-point term. A top is a path's highest saddle, and its barrier counts from the lowest minimum found before it, inside the film. A lowest value is among the few bonds that DFT repeated, and a typical one is a mean over about three near the potential's median. Energies over the free gas include the strain of making room in a cell of fixed volume, which a surface would spare, and which can outweigh the bonds' own energies in a dense film or for a large molecule. At a metal, Y usually ends among several cations, of which M is only one and needn't be the nearest, so a film's different bonds can give much the same products. In a silicate X may have no second Si, so that the reaction there cuts no bridge between two Si. These reactions missed our thin check against measurements: the lowest energies of reaction were about 1.1 eV (530%) too low, the measured ones lay between our lowest and typical ones, and one of three orders was wrong. In small molecules all four functionals put such tops about 0.2 eV (15%) under CCSD(T)'s, so their agreement doesn't bound the error. A typical value is also unsure by about 0.2 eV (11 to 27%), from the choice of bonds. In films with a metal, a harder search moved values by up to 0.4 eV (about half their size), and a large molecule's typical ones by far more."], "members": [{"member": "H₂", "note": "It's over 3 bonds. M and X stay bonded at 2 of them. A doubt at one of them: The path's own end is only 0.02 eV under its top, so the way on to the products' lowest form may pass higher.", "r²SCAN+rVV10": 2.64, "r²SCAN": 2.75, "rev-vdW-DF2": 2.6, "PBE0-D3(BJ)": 2.55}, {"member": "NH₃", "note": "It's over 3 bonds. M and X stay bonded at 2 of them. A doubt at one of them: The path's stretches weren't all joined by saddles' own descents, so it may have a further hump.", "r²SCAN+rVV10": 2.21, "r²SCAN": 2.49, "rev-vdW-DF2": 2.21, "PBE0-D3(BJ)": 2.17}, {"member": "H₂O", "note": "It's over 3 bonds. M and X stay bonded at 2 of them. A doubt at one of them: The path's own end is only 0.00 eV under its top, so the way on to the products' lowest form may pass higher.", "r²SCAN+rVV10": 1.34, "r²SCAN": 1.57, "rev-vdW-DF2": 1.41, "PBE0-D3(BJ)": 1.43}, {"member": "HF", "note": "It's over 3 bonds. M and X stay bonded at 3 of them. A doubt at one of them: The path's own end is only 0.05 eV under its top, so the way on to the products' lowest form may pass higher.", "r²SCAN+rVV10": 0.87, "r²SCAN": 1.04, "rev-vdW-DF2": 0.95, "PBE0-D3(BJ)": 1.02}, {"member": "HCl", "note": "It's over 3 bonds. The potential found a path of this reaction's own at only 13 of 24 random bonds. M and X stay bonded at 3 of them. A doubt at one of them: The path's own end is only 0.18 eV under its top, so the way on to the products' lowest form may pass higher.", "r²SCAN+rVV10": 1.27, "r²SCAN": 1.6, "rev-vdW-DF2": 1.32, "PBE0-D3(BJ)": 1.29}, {"member": "HBr", "note": "It's over 3 bonds. The potential found a path of this reaction's own at only 11 of 24 random bonds. M and X stay bonded at 3 of them.", "r²SCAN+rVV10": 1.66, "r²SCAN": 2.04, "rev-vdW-DF2": 1.71, "PBE0-D3(BJ)": 1.62}], "agreement": {"margin": 0.1, "all methods": {"on_each_member's_sign": {"agree": 6, "disagree": 0}, "on_each_pair's_order": {"agree": 14, "disagree": 0, "too_close_to_tell": 1}}, "r²SCAN against r²SCAN+rVV10": {"on_each_member's_sign": {"agree": 6, "disagree": 0}, "on_each_pair's_order": {"agree": 14, "disagree": 0, "too_close_to_tell": 1}, "mean_difference": 0.25, "mean_absolute_difference_as_percent_of_the_mean_size": 15.0, "mean_absolute_difference_in_changes_between_members_as_percent_of_their_mean_size": 15.7}, "rev-vdW-DF2 against r²SCAN+rVV10": {"on_each_member's_sign": {"agree": 6, "disagree": 0}, "on_each_pair's_order": {"agree": 14, "disagree": 0, "too_close_to_tell": 1}, "mean_difference": 0.035, "mean_absolute_difference_as_percent_of_the_mean_size": 2.9, "mean_absolute_difference_in_changes_between_members_as_percent_of_their_mean_size": 6.8}, "PBE0-D3(BJ) against r²SCAN+rVV10": {"on_each_member's_sign": {"agree": 6, "disagree": 0}, "on_each_pair's_order": {"agree": 14, "disagree": 0, "too_close_to_tell": 1}, "mean_difference": 0.015, "mean_absolute_difference_as_percent_of_the_mean_size": 4.3, "mean_absolute_difference_in_changes_between_members_as_percent_of_their_mean_size": 13.8}}}, {"quantity": "a typical barrier, in eV", "methods_and_checks": ["Plane-wave PAW DFT in VASP 6.6.1, at Γ, in periodic amorphous cells with no surface, which a learned potential quenched or annealed and DFT relaxed. The learned potential PET-MAD searched the bonds, and r²SCAN+rVV10 repeated a few. The other methods are single points at its structures. A molecule H–Y splits across a bond M–X, to give M–Y and X–H. It reacts, with no second one to help it, and energies have no zero-point term. A top is a path's highest saddle, and its barrier counts from the lowest minimum found before it, inside the film. A lowest value is among the few bonds that DFT repeated, and a typical one is a mean over about three near the potential's median. Energies over the free gas include the strain of making room in a cell of fixed volume, which a surface would spare, and which can outweigh the bonds' own energies in a dense film or for a large molecule. At a metal, Y usually ends among several cations, of which M is only one and needn't be the nearest, so a film's different bonds can give much the same products. In a silicate X may have no second Si, so that the reaction there cuts no bridge between two Si. These reactions missed our thin check against measurements: the lowest energies of reaction were about 1.1 eV (530%) too low, the measured ones lay between our lowest and typical ones, and one of three orders was wrong. In small molecules all four functionals put such tops about 0.2 eV (15%) under CCSD(T)'s, so their agreement doesn't bound the error. A typical value is also unsure by about 0.2 eV (11 to 27%), from the choice of bonds. In films with a metal, a harder search moved values by up to 0.4 eV (about half their size), and a large molecule's typical ones by far more."], "members": [{"member": "H₂", "note": "It's over 3 bonds. M and X stay bonded at 2 of them. A doubt at one of them: The path's own end is only 0.02 eV under its top, so the way on to the products' lowest form may pass higher.", "r²SCAN+rVV10": 2.7, "r²SCAN": 2.71, "rev-vdW-DF2": 2.63, "PBE0-D3(BJ)": 2.63}, {"member": "NH₃", "note": "It's over 3 bonds. M and X stay bonded at 2 of them. A doubt at one of them: The path's stretches weren't all joined by saddles' own descents, so it may have a further hump.", "r²SCAN+rVV10": 2.27, "r²SCAN": 2.26, "rev-vdW-DF2": 2.16, "PBE0-D3(BJ)": 2.22}, {"member": "H₂O", "note": "It's over 3 bonds. M and X stay bonded at 2 of them. A doubt at one of them: The path's own end is only 0.00 eV under its top, so the way on to the products' lowest form may pass higher.", "r²SCAN+rVV10": 1.92, "r²SCAN": 1.92, "rev-vdW-DF2": 1.87, "PBE0-D3(BJ)": 1.91}, {"member": "HF", "note": "It's over 3 bonds. M and X stay bonded at 3 of them. A doubt at one of them: The path's own end is only 0.05 eV under its top, so the way on to the products' lowest form may pass higher.", "r²SCAN+rVV10": 1.39, "r²SCAN": 1.39, "rev-vdW-DF2": 1.36, "PBE0-D3(BJ)": 1.42}, {"member": "HCl", "note": "It's over 3 bonds. The potential found a path of this reaction's own at only 13 of 24 random bonds. M and X stay bonded at 3 of them. A doubt at one of them: The path's own end is only 0.18 eV under its top, so the way on to the products' lowest form may pass higher.", "r²SCAN+rVV10": 1.33, "r²SCAN": 1.36, "rev-vdW-DF2": 1.31, "PBE0-D3(BJ)": 1.35}, {"member": "HBr", "note": "It's over 3 bonds. The potential found a path of this reaction's own at only 11 of 24 random bonds. M and X stay bonded at 3 of them.", "r²SCAN+rVV10": 1.66, "r²SCAN": 1.68, "rev-vdW-DF2": 1.66, "PBE0-D3(BJ)": 1.66}], "agreement": {"margin": 0.1, "all methods": {"on_each_member's_sign": {"agree": 6, "disagree": 0}, "on_each_pair's_order": {"agree": 14, "disagree": 0, "too_close_to_tell": 1}}, "r²SCAN against r²SCAN+rVV10": {"on_each_member's_sign": {"agree": 6, "disagree": 0}, "on_each_pair's_order": {"agree": 14, "disagree": 0, "too_close_to_tell": 1}, "mean_difference": 0.00833, "mean_absolute_difference_as_percent_of_the_mean_size": 0.6, "mean_absolute_difference_in_changes_between_members_as_percent_of_their_mean_size": 2.8}, "rev-vdW-DF2 against r²SCAN+rVV10": {"on_each_member's_sign": {"agree": 6, "disagree": 0}, "on_each_pair's_order": {"agree": 14, "disagree": 0, "too_close_to_tell": 1}, "mean_difference": -0.0467, "mean_absolute_difference_as_percent_of_the_mean_size": 2.5, "mean_absolute_difference_in_changes_between_members_as_percent_of_their_mean_size": 7.4}, "PBE0-D3(BJ) against r²SCAN+rVV10": {"on_each_member's_sign": {"agree": 6, "disagree": 0}, "on_each_pair's_order": {"agree": 14, "disagree": 0, "too_close_to_tell": 1}, "mean_difference": -0.0133, "mean_absolute_difference_as_percent_of_the_mean_size": 1.6, "mean_absolute_difference_in_changes_between_members_as_percent_of_their_mean_size": 7.4}}}, {"quantity": "a typical energy of reaction, in eV", "methods_and_checks": ["Plane-wave PAW DFT in VASP 6.6.1, at Γ, in periodic amorphous cells with no surface, which a learned potential quenched or annealed and DFT relaxed. The learned potential PET-MAD searched the bonds, and r²SCAN+rVV10 repeated a few. The other methods are single points at its structures. A molecule H–Y splits across a bond M–X, to give M–Y and X–H. It reacts, with no second one to help it, and energies have no zero-point term. A top is a path's highest saddle, and its barrier counts from the lowest minimum found before it, inside the film. A lowest value is among the few bonds that DFT repeated, and a typical one is a mean over about three near the potential's median. Energies over the free gas include the strain of making room in a cell of fixed volume, which a surface would spare, and which can outweigh the bonds' own energies in a dense film or for a large molecule. At a metal, Y usually ends among several cations, of which M is only one and needn't be the nearest, so a film's different bonds can give much the same products. In a silicate X may have no second Si, so that the reaction there cuts no bridge between two Si. These reactions missed our thin check against measurements: the lowest energies of reaction were about 1.1 eV (530%) too low, the measured ones lay between our lowest and typical ones, and one of three orders was wrong. In small molecules all four functionals put such tops about 0.2 eV (15%) under CCSD(T)'s, so their agreement doesn't bound the error. A typical value is also unsure by about 0.2 eV (11 to 27%), from the choice of bonds. In films with a metal, a harder search moved values by up to 0.4 eV (about half their size), and a large molecule's typical ones by far more."], "members": [{"member": "H₂", "note": "It's over 3 bonds. M and X stay bonded at 2 of them.", "r²SCAN+rVV10": 1.42, "r²SCAN": 1.52, "rev-vdW-DF2": 1.41, "PBE0-D3(BJ)": 1.31}, {"member": "NH₃", "note": "It's over 3 bonds. M and X stay bonded at 2 of them.", "r²SCAN+rVV10": 1.76, "r²SCAN": 2.04, "rev-vdW-DF2": 1.81, "PBE0-D3(BJ)": 1.71}, {"member": "H₂O", "note": "It's over 3 bonds. M and X stay bonded at 2 of them.", "r²SCAN+rVV10": 0.45, "r²SCAN": 0.67, "rev-vdW-DF2": 0.57, "PBE0-D3(BJ)": 0.52}, {"member": "HF", "note": "It's over 3 bonds. M and X stay bonded at 3 of them.", "r²SCAN+rVV10": 0.09, "r²SCAN": 0.25, "rev-vdW-DF2": 0.22, "PBE0-D3(BJ)": 0.21}, {"member": "HCl", "note": "It's over 3 bonds. The potential found a path of this reaction's own at only 13 of 24 random bonds. M and X stay bonded at 3 of them.", "r²SCAN+rVV10": 0.85, "r²SCAN": 1.18, "rev-vdW-DF2": 0.9, "PBE0-D3(BJ)": 0.83}, {"member": "HBr", "note": "It's over 3 bonds. The potential found a path of this reaction's own at only 11 of 24 random bonds. M and X stay bonded at 3 of them.", "r²SCAN+rVV10": 1.26, "r²SCAN": 1.63, "rev-vdW-DF2": 1.31, "PBE0-D3(BJ)": 1.14}], "agreement": {"margin": 0.1, "all methods": {"on_each_member's_sign": {"agree": 5, "disagree": 0, "too_close_to_tell": 1}, "on_each_pair's_order": {"agree": 14, "disagree": 1}}, "r²SCAN against r²SCAN+rVV10": {"on_each_member's_sign": {"agree": 5, "disagree": 0, "too_close_to_tell": 1}, "on_each_pair's_order": {"agree": 14, "disagree": 1}, "mean_difference": 0.243, "mean_absolute_difference_as_percent_of_the_mean_size": 25.0, "mean_absolute_difference_in_changes_between_members_as_percent_of_their_mean_size": 16.5}, "rev-vdW-DF2 against r²SCAN+rVV10": {"on_each_member's_sign": {"agree": 5, "disagree": 0, "too_close_to_tell": 1}, "on_each_pair's_order": {"agree": 14, "disagree": 0, "too_close_to_tell": 1}, "mean_difference": 0.065, "mean_absolute_difference_as_percent_of_the_mean_size": 7.0, "mean_absolute_difference_in_changes_between_members_as_percent_of_their_mean_size": 7.8}, "PBE0-D3(BJ) against r²SCAN+rVV10": {"on_each_member's_sign": {"agree": 5, "disagree": 0, "too_close_to_tell": 1}, "on_each_pair's_order": {"agree": 15, "disagree": 0}, "mean_difference": -0.0183, "mean_absolute_difference_as_percent_of_the_mean_size": 8.4, "mean_absolute_difference_in_changes_between_members_as_percent_of_their_mean_size": 15.2}}}]}